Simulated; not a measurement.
{"formula": "Na2AgAsS4", "space_group": "I-4", "property": "spin–orbit splittings at the band edges", "method": {"name": "r²SCAN with spin–orbit coupling", "program": "dft", "known_error": "In our tests on 11 semiconductors with no atom heavier than tellurium, r²SCAN's split-off energies were typically 5% under the measured ones (in Carrier and Wei, arXiv:cond-mat/0403409), while its gaps are usually too narrow, and its spin splittings have had only one test against measurement (Sakano et al., arXiv:1205.3005)."}, "notes": ["The bands, and so the gap, were made self-consistent with spin–orbit coupling, with no atom moved.", "Coordinates of k are in the reciprocal axes of the conventional cell.", "The remaining notes are on the crystal's structure and ground state.", "r²SCAN+rVV10 puts Cu's and Ag's filled d levels too high, so such a compound's gap is typically 0.6 to 1.1 eV too narrow, and can close."], "caution": "The crystal's structure or ground state is in some doubt; see the notes after the results.", "values": {"r²SCAN_gap_without_the_coupling_eV": 1.42, "r²SCAN_gap_with_the_coupling_eV": 1.41, "valence_top_at": "zone-boundary point k = (0, 0, 1)", "conduction_bottom_at": "zone-boundary point k = (0, 0, 1)", "valence_spin_splitting_meV": 0, "valence_spin_splitting_coefficient_α_eV_Å": "under 0.05", "conduction_spin_splitting_meV": 0, "conduction_spin_splitting_coefficient_α_eV_Å": "under 0.05"}, "structure": {"cell": {"a": 7.064, "c": 7.253}, "sites": [["Na", "2a", 0, 0, 0], ["Na", "2c", 0, 0.5, 0.25], ["Ag", "2b", 0, 0, 0.5], ["As", "2d", 0, 0.5, 0.75], ["S", "8g", 0.1687, 0.31, 0.5797]], "relaxed_in": "r²SCAN+rVV10", "starting_structure": "a calculated one from the Alexandria database"}, "ground_state": {"method": "r²SCAN+rVV10", "program": "dft", "energy_above_hull_meV_per_atom": 30, "magnetic_order": "none"}, "notes_on_the_results": {"notes": ["Without the coupling, neither edge is a threefold level that lies clear of the other bands, so no split-off energy is given.", "Spins at the valence edge: the band's two branches lie within 1 meV of each other. Near the zone-boundary point k = (0, 0, 1) they have no splitting that is linear in k, or one with a coefficient under 0.05 eV Å. The fit gives about 0.046, which is too small to be resolved here.", "Spins at the conduction edge: the band's two branches lie within 1 meV of each other. Near the zone-boundary point k = (0, 0, 1) they have no splitting that is linear in k, or one with a coefficient under 0.05 eV Å. The fit gives about 0.031, which is too small to be resolved here.", "The remaining notes are on the crystal's structure and ground state.", "The crystal's relaxation moved far from the starting structure."]}, "run_times": {"this_property": ["r²SCAN single point, 2 runs (8 atoms): 13 s (4×4×4 k-mesh) and 20 s (6×6×6 k-mesh) on 4 vCPUs (Intel Xeon).", "r²SCAN single point with band energies, 2 runs (8 atoms, 4×4×4 k-mesh): 11 s (bands at 3 k-points) and 23 s (bands at 54 k-points) on 4 vCPUs (Intel Xeon).", "r²SCAN+SOC single point with band energies (8 atoms, 4×4×4 k-mesh, with a search for the band edges over many further k-points): 26 s on 16 vCPUs (Intel Xeon).", "Together these used 11 vCPU-minutes."]}}